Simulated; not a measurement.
{"material": "amorphous Sn₄₀Zn₂₉Al₁₈Ga₁₃ oxide", "family": "amorphous oxide semiconductors", "design": {"base": "Sn", "second": "Ga", "second_percent": 13, "third": "Al", "third_percent": 18, "fourth": "Zn", "fourth_percent": 29}, "nominal_atomic_percent": {"Al": 7.05, "Ga": 5.09, "O": 60.86, "Sn": 15.66, "Zn": 11.35}, "method": "One cell of this glass, which learned potentials quenched from the melt and DFT then relaxed. One cell's values scatter about the glass's. Springs kept the hot anions from pairing. So fast a quench leaves more disorder than a real glass has, and the composition may really crystallise or unmix. VASP then calculated the cells in r²SCAN+rVV10 at one k-point, without spin. A cell counts as relaxed if no force is over 0.15 eV/Å. A learned potential proposes how the ions follow a strain or a field, and directions in which it slides are pinned. That can leave one cell's modulus a fifth too high. The moduli are Voigt's averages, an upper bound. Neighbours are counted within 1.32 times the cation's usual distance to its three nearest anions, and their means are over the cations. The mean bond length averages each kind of bond's median. The formation energy is from the elements' crystals and molecules, whose runs had their own cutoff and k-meshes, with no correction. The electrons' responses are plain r²SCAN's. ε∞ is from our DFT code, by perturbation theory on a 3×3×3 mesh, with the cells as VASP had relaxed them. The ions' part of κ is VASP's, with Born charges from a finite field at one k-point. The spectrum is VASP's, of independent electrons on a 3×3×3 mesh, with the empty bands raised by HSE06's shift. Tauc's line is fitted where α is 30,000 to 200,000 per cm, and no gap is given where it ends well below the cells' lowest transitions. The index is at 633 nm, from our DFT code's ε∞, with that spectrum's dispersion.", "check_against_measurements": {"summary": "Against measurements on dense films and bulk glasses of oxides and oxynitrides, this method's mean error, and its root-mean-square error in a change, were: density 1% low and 5% (45 cases); Young's modulus 18% low and 21% (29 cases); index 1% high and 3% (34 cases); dielectric constant κ 3% low and 37% (76 cases); Tauc gap 13% low and 23% (31 cases, and 1 with no value). Over amorphous materials of all sorts, they were 1% high and 2% for 50 bond lengths, and 1% high and 13% for 53 coordination numbers. No formation energy or thermal conductivity was compared. Those cases had ε∞ from VASP's finite field at one k-point, so the index and κ with our DFT code's ε∞ haven't been compared with measurements.", "properties": {"density": {"bar": "met", "least_change_taken_as_resolved": "12%"}, "Young's modulus": {"bar": "missed, with an error in a change of 21% (23% among films), against a bar of 11% and 64% for predicting no change", "least_change_taken_as_resolved": "26%"}, "refractive index": {"bar": "missed, with an error in a change of 4.1% among films, against a bar of 3.5% and 19% for predicting no change", "least_change_taken_as_resolved": "7%"}, "dielectric constant κ": {"bar": "missed, with an error in a change of 37% (45% among films), against a bar of 15% and 90% for predicting no change", "least_change_taken_as_resolved": "57%"}, "mean bond length": {"bar": "missed, with an error in a change of 2.7% among films, against a bar of 2% and 22% for predicting no change", "least_change_taken_as_resolved": "4%"}, "mean coordination number": {"bar": "missed, with an error in a change of 13% (15% among films), against a bar of 10% and 69% for predicting no change", "least_change_taken_as_resolved": "17%"}}}, "atoms_in_the_cell": {"Al": 7, "Ga": 5, "O": 62, "Sn": 16, "Zn": 12}, "density_g_per_cm3": 5.615, "youngs_modulus_gpa": 109.071, "mean_coordination": 4.975, "mean_bond_length_angstrom": 1.987, "formation_energy_ev_per_atom": -1.981, "static_dielectric_constant": 13.104, "refractive_index": 2.001, "bulk_modulus_gpa": 104.058, "shear_modulus_gpa": 41.15, "electronic_dielectric_constant": 3.853, "hse06_gap_between_levels_at_gamma_ev": 2.785, "failures": [], "structure_from_the_learned_potential": {"cubic_cell_side_angstrom": 10.777, "positions_angstrom": {"Al": [[10.245, 8.853, 4.542], [8.093, 0.707, 10.202], [10.756, 2.407, 7.288], [7.461, 3.814, 8.831], [8.198, 5.833, 0.371], [4.924, 7.451, 4.515], [5.111, 10.492, 0.235]], "Ga": [[3.723, 4.529, 4.214], [0.471, 8.229, 9.354], [3.851, 8.703, 9.223], [6.859, 1.135, 4.994], [1.401, 4.628, 8.63]], "O": [[5.342, 9.319, 8.156], [10.635, 6.488, 9.556], [8.391, 10.074, 9.043], [2.928, 8.87, 7.413], [7.081, 2.898, 4.685], [10.032, 9.49, 2.902], [6.888, 5.416, 1.459], [8.887, 9.062, 5.597], [4.437, 6.188, 0.705], [9.203, 2.74, 6.619], [7.181, 0.401, 6.675], [2.219, 8.216, 9.978], [7.86, 2.713, 1.866], [7.703, 7.882, 2.734], [1.97, 1.859, 0.444], [5.89, 4.668, 9.159], [5.094, 8.501, 2.852], [4.267, 3.027, 0.08], [4.868, 3.401, 2.92], [1.462, 5.949, 7.357], [0.894, 9.716, 5.054], [2.342, 5.914, 4.729], [4.186, 3.556, 5.633], [2.77, 1.166, 3.384], [8.491, 4.905, 9.736], [2.095, 5.157, 10.306], [1.229, 3.276, 6.267], [2.218, 9.421, 2.643], [2.434, 3.996, 2.738], [10.516, 0.657, 6.905], [4.255, 6.665, 8.696], [10.594, 1.585, 3.076], [10.724, 7.165, 4.391], [3.048, 0.389, 6.038], [6.313, 0.531, 10.135], [9.64, 5.593, 6.525], [3.049, 3.694, 8.492], [7.851, 0.241, 3.762], [10.713, 4.038, 1.132], [6.073, 8.494, 5.418], [4.736, 6.413, 6.062], [5.238, 0.211, 4.761], [10.222, 4.469, 4.186], [7.479, 7.251, 8.078], [9.568, 1.274, 0.262], [4.695, 0.52, 1.739], [3.615, 10.561, 10.056], [7.645, 5.326, 4.13], [1.612, 6.895, 1.875], [4.487, 1.634, 7.997], [3.558, 8.669, 4.805], [7.816, 2.152, 9.048], [0.028, 9.057, 7.809], [7.98, 10.342, 1.04], [0.133, 3.335, 8.831], [9.535, 6.458, 1.44], [10.653, 8.88, 0.217], [5.286, 8.724, 0.006], [1.795, 1.292, 8.11], [7.202, 4.53, 7.159], [4.663, 6.02, 3.46], [7.642, 7.548, 0.091]], "Sn": [[5.962, 6.1, 7.584], [3.967, 10.24, 3.315], [4.106, 4.916, 9.964], [0.519, 5.818, 0.609], [9.025, 8.656, 1.348], [8.886, 1.043, 2.214], [3.093, 2.38, 6.683], [4.658, 9.737, 6.324], [8.948, 10.235, 7.169], [5.964, 7.348, 1.455], [1.45, 10.266, 6.928], [3.174, 1.703, 9.592], [0.622, 5.363, 5.583], [6.757, 3.935, 2.894], [8.454, 4.165, 5.595], [3.446, 2.345, 1.882]], "Zn": [[3.077, 6.868, 6.968], [1.036, 0.161, 3.406], [3.191, 5.821, 2.086], [6.93, 8.718, 9.279], [1.753, 8.794, 0.961], [0.458, 3.396, 2.897], [7.381, 9.161, 4.196], [9.23, 6.206, 3.411], [9.117, 6.156, 8.277], [6.284, 1.159, 8.273], [0.12, 2.555, 10.667], [1.874, 7.752, 3.835]]}}, "structure_relaxed_by_dft": {"cubic_cell_side_angstrom": 10.761, "positions_angstrom": {"Al": [[10.227, 8.83, 4.531], [8.079, 0.704, 10.182], [10.742, 2.4, 7.274], [7.455, 3.806, 8.812], [8.182, 5.816, 0.371], [4.919, 7.445, 4.512], [5.102, 10.479, 0.244]], "Ga": [[3.724, 4.53, 4.205], [0.48, 8.203, 9.331], [3.858, 8.681, 9.226], [6.86, 1.137, 4.996], [1.373, 4.655, 8.623]], "O": [[5.346, 9.305, 8.151], [10.646, 6.446, 9.527], [8.398, 10.052, 9.04], [2.924, 8.865, 7.409], [7.072, 2.9, 4.681], [10.021, 9.466, 2.892], [6.876, 5.399, 1.46], [8.873, 9.033, 5.589], [4.44, 6.167, 0.694], [9.189, 2.722, 6.594], [7.178, 0.385, 6.674], [2.22, 8.196, 9.975], [7.834, 2.697, 1.871], [7.688, 7.86, 2.736], [1.955, 1.856, 0.446], [5.886, 4.656, 9.138], [5.097, 8.505, 2.861], [4.259, 3.019, 0.079], [4.855, 3.394, 2.919], [1.462, 5.96, 7.328], [0.901, 9.681, 5.042], [2.352, 5.906, 4.708], [4.191, 3.55, 5.627], [2.766, 1.186, 3.396], [8.485, 4.897, 9.718], [2.097, 5.15, 10.306], [1.227, 3.274, 6.244], [2.222, 9.423, 2.638], [2.421, 3.996, 2.729], [10.498, 0.652, 6.879], [4.26, 6.665, 8.682], [10.57, 1.577, 3.077], [10.712, 7.144, 4.381], [3.037, 0.395, 6.017], [6.302, 0.525, 10.118], [9.636, 5.58, 6.517], [3.033, 3.699, 8.472], [7.844, 0.232, 3.761], [10.678, 4.031, 1.128], [6.062, 8.477, 5.433], [4.735, 6.381, 6.038], [5.229, 0.222, 4.768], [10.194, 4.456, 4.179], [7.482, 7.255, 8.053], [9.553, 1.26, 0.266], [4.682, 0.53, 1.741], [3.607, 10.55, 10.043], [7.62, 5.328, 4.128], [1.605, 6.895, 1.887], [4.474, 1.628, 7.977], [3.554, 8.658, 4.805], [7.811, 2.145, 9.032], [0.024, 9.025, 7.781], [7.953, 10.319, 1.039], [0.128, 3.33, 8.813], [9.519, 6.454, 1.433], [10.632, 8.855, 0.21], [5.262, 8.711, 0.023], [1.776, 1.285, 8.099], [7.202, 4.532, 7.143], [4.676, 6.026, 3.437], [7.616, 7.527, 0.088]], "Sn": [[5.963, 6.101, 7.567], [3.961, 10.242, 3.321], [4.101, 4.901, 9.937], [0.522, 5.808, 0.624], [9.003, 8.637, 1.341], [8.869, 1.031, 2.211], [3.084, 2.382, 6.668], [4.653, 9.733, 6.327], [8.94, 10.203, 7.161], [5.944, 7.327, 1.465], [1.449, 10.248, 6.913], [3.158, 1.7, 9.576], [0.626, 5.358, 5.559], [6.74, 3.934, 2.895], [8.451, 4.162, 5.581], [3.43, 2.348, 1.877]], "Zn": [[3.078, 6.869, 6.945], [1.036, 0.168, 3.413], [3.179, 5.814, 2.067], [6.927, 8.707, 9.27], [1.743, 8.798, 0.964], [0.446, 3.385, 2.89], [7.359, 9.139, 4.194], [9.197, 6.213, 3.406], [9.112, 6.157, 8.258], [6.268, 1.148, 8.261], [0.109, 2.548, 10.644], [1.88, 7.758, 3.836]]}}, "run_times": ["r²SCAN response to a field in our DFT code, 4 runs (97 to 102 atoms): 24 to 28 s each on one H100."]}